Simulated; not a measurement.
{"fragment": "CH3OH", "formula": "CH4O", "covered_by": "O*, 10 in the cell, or 9.7 a nm²", "face": "Ir(111)", "about": "Part of a network of reactions for the thermal atomic layer deposition of Ir on itself. The slab was cut from the crystal at rev-vdW-DF2's lattice (a = 3.859 Å), and is 11.1 Å thick, with its lowest 67% of atoms held. In rev-vdW-DF2's tests of this slab with Cl, CO and an adatom, a finer k-mesh than the energies' moved an energy of adsorption by up to 0.02 eV (1.0%), a wider cell (where the site was the same) by 0.05 eV (2.3%), and more held layers by 0.06 eV (2.9%), where the percentages are of those energies' mean size.", "method": "Plane-wave PAW DFT in our DFT code. rev-vdW-DF2 made the structures and vibrations, from starts that learned potentials proposed, and r²SCAN+rVV10, optB88-vdW and RPBE are single points on those structures. optB88-vdW is close kin to rev-vdW-DF2, so their agreement shows little. RPBE has no dispersion, so it binds large fragments too weakly, to the slab and to each other. A star marks what is adsorbed. Energies are electronic, with no zero-point energy unless they say so. PET-MAD ran with D3 dispersion. The slab is Ir96, with its lowest 64 atoms held, in a cell of 1.03 nm² by 30 Å, with a dipole correction. Its k-mesh is 2×2 shifted for structures and 3×3 shifted for energies, which are extrapolated from a Gaussian smearing of 0.2 eV. Each energy had a search for lower electronic states. rev-vdW-DF2's also tested for a magnet, and the other methods have spin only where it found one. In a bond or a structure the slab's atoms are marked (s) and the layer's (l), and z is from the slab's highest atom under the layer alone. Atoms count as bonded within 1.22 times the sum of their covalent radii plus 0.1 Å, and hollows of different stacking aren't told apart. Wavenumbers are with the slab held still, so by the reduced mass the stretch of a bond to one of its atoms is too low, by up to about half where that atom is much the lighter. The layer is held still too, so the stretch of a heavy atom's bond to one of its light atoms can be several times too low. The layer's copies are spectators, and whatever the equation names is added to them. Every structure has that same count, which stay whole on the slab but are arranged anew, and its energy is taken against the layer alone, as its own search arranged it, which needn't be the lowest way. What is added can squeeze the spectators into the rest of a small cell, which can cost more than on a wide face at this coverage. Only a metal atom that is added, bare or in a complex, may bond to spectators, and not if one of its ligands is their like. Any other bond to one counts as another species, and so as another step. Whether such a layer would form, or last at a process's temperature, isn't tested here.", "the_layer_alone_in_rev-vdW-DF2": {"copies_by_their_bonds": {"O to 3 Ir": 10}}, "known_errors": ["Against 9 binding energies of H, O and small molecules on Ru, Rh and Ir, derived from measurements, the mean absolute error was 0.33 eV (29% of the mean size) in rev-vdW-DF2, 0.49 (43%) in r²SCAN+rVV10, 0.33 (29%) in optB88-vdW and 0.29 (25%) in RPBE. In rev-vdW-DF2, all of them were too strong. RPBE's error is mostly that of NH₃ and two alkanes, which it binds too weakly or not at all. In rev-vdW-DF2, 7 differences between them of over 0.2 eV (0.61 on average) were 25% off, and 100% had the right sign. So rev-vdW-DF2 missed our pass mark (0.2 eV and 25%, with differences under 50% off and 85% right in sign). Trends between faces are barely tested. No measured case had a halogen, a precursor or a large ligand, or was on Mo or a compound.", "That check is of clean faces. Among spectators only two values were checked, water's binding among O on Ru and CO's barrier to burning among O on Rh (with 0.44 of a layer, against the measured 0.5), and the mean absolute error was 0.18 eV (20% of the mean size) in rev-vdW-DF2, 0.33 (37%) in r²SCAN+rVV10, 0.18 (21%) in optB88-vdW and 0.27 (30%) in RPBE. These are too few for a pass.", "A lower arrangement may exist. A fragment that is no step's reactant has seldom had such a start.", "Of 161 random states and tops on covered faces, a search twice as long from another seed found one lower by over 0.1 eV for 29 (18%), by 1.12 eV at most, and only a higher one for 25. It found one for 1 of the 2 that had none.", "In 14 random cases with no spin in the narrower cells, VASP's r²SCAN+rVV10 gave the saddles' heights over their two ends within 0.008 eV of this program's on average (1.0% of their mean size), and 0.04 eV at worst."], "search": "The learned potential PET-MAD relaxed 72 starts, and then 32 changes to the lowest. Another learned potential relaxed the lowest again. DFT relaxed 5 of the proposed structures.", "reaction": "CH3OH(g) → CH3OH*", "its_energy_eV": {"covered": {"rev-vdW-DF2": -0.61, "r²SCAN+rVV10": -0.86, "optB88-vdW": -0.66, "RPBE": 0.18, "range": "1.04 eV, 180% of their mean size (0.25 eV without RPBE)", "signs": "differ, but only by RPBE's"}, "clean": {"rev-vdW-DF2": -0.71, "r²SCAN+rVV10": -0.9, "optB88-vdW": -0.73, "RPBE": -0.04}}, "rise_from_the_clean_face_eV": {"rev-vdW-DF2": 0.09, "r²SCAN+rVV10": 0.04, "optB88-vdW": 0.06, "RPBE": 0.22, "range": "0.18 eV, 176% of their mean size (0.05 eV without RPBE)", "signs": "agree"}, "in_rev-vdW-DF2": {"bonded": "O to 1 Ir", "bonded_on_the_clean_face": "O to 1 Ir", "bonds_to_the_slab_Å": {"O5–Ir(s)": [2.24]}, "own_bonds_Å": {"C1–H2": 1.09, "C1–H3": 1.1, "C1–H4": 1.1, "C1–O5": 1.45, "O5–H6": 0.98}, "bader_charge_e": 0.15, "bader_charges_e": {"C1": 0.43, "H2": 0.06, "H3": 0.04, "H4": 0.06, "O5": -1.03, "H6": 0.59}, "work_function_eV": {"the_layer_alone": 6.36, "with_it": 5.4}, "wavenumbers_cm-1": "57 113 145 187 192 287 600 951 1077 1131 1315 1418 1436 1442 2958 3042 3067 3484", "to_the_nearest_spectators_Å": ["H6–O(l) 2.04", "H4–O(l) 2.44", "H2–O(l) 3.12"], "structure_Å": "C1 0.00 0.00 3.14; H2 1.04 -0.26 2.92; H3 -0.06 0.49 4.12; H4 -0.63 -0.90 3.10; O5 -0.41 0.96 2.13; H6 -1.33 1.27 2.30; Ir(s) -0.27 0.67 -0.08; O(l) -2.85 2.16 1.27; O(l) -0.31 -2.43 1.23; O(l) 2.44 -2.48 1.23"}, "run_times": ["a search for a fragment's layers with the learned potential PET-MAD (114 atoms): 1,346 s on 16 vCPUs (AMD EPYC).", "anneals by molecular dynamics, and relaxations with a learned potential, and not DFT (106 atoms): 139 s on one shared H100.", "relaxations with a learned potential, and not DFT, 2 runs (106 to 112 atoms): 1 to 2 s each on one shared H100.", "rev-vdW-DF2 relaxation of a slab in our DFT code, 10 runs (106 to 112 atoms): 68 to 781 s each on 16 vCPUs (AMD EPYC, Intel Xeon).", "rev-vdW-DF2 single point on a slab in our DFT code, with a search for lower electronic states, 4 runs (106 to 112 atoms): 38 to 815 s each on 16 vCPUs (AMD EPYC).", "a search for a fragment's poses with the learned potential PET-MAD (102 atoms): 256 s on 16 vCPUs (AMD EPYC).", "a search for a fragment's poses among spectators with the learned potential PET-MAD (112 atoms): 634 s on 16 vCPUs (Intel Xeon).", "r²SCAN+rVV10 single point on a slab in our DFT code, with a search for lower electronic states, 2 runs (106 to 112 atoms): 569 to 1,297 s each on 16 vCPUs (Intel Xeon).", "optB88-vdW single point on a slab in our DFT code, with a search for lower electronic states, 2 runs (106 to 112 atoms): 128 to 203 s each on 16 vCPUs (Intel Xeon).", "RPBE single point on a slab in our DFT code, with a search for lower electronic states, 2 runs (106 to 112 atoms): 89 to 174 s each on 16 vCPUs (AMD EPYC, Intel Xeon).", "rev-vdW-DF2 force constants of an adsorbate by finite differences in our DFT code (112 atoms): 1,305 s on 16 vCPUs (Intel Xeon)."]}